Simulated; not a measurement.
{"material": "amorphous Al₀.₉Ba₀.₁O₁.₄₅ on GaSb", "family": "amorphous insulators on silicon, germanium and other cubic channels", "design": {"channel": "GaSb", "host": "Al", "guest": "Ba", "share": 0.1, "nitrogen": 0}, "what": "one periodic stack of amorphous Al₀.₉Ba₀.₁O₁.₄₅ and GaSb(001), with two interfaces", "formula": "Al66Ba7Ga48O118Sb40", "method": "A stack is periodic, with two abrupt interfaces on GaSb(001), and has no native oxide, interlayer, hydrogen or fixed charge. Both of the channel's faces end in Ga. The insulator has just enough extra anions to take the electrons of the faces' cut bonds. The insulator was melted and quenched between the faces by the learned potential PET-MAD, with every mass set to 25 u, under restraints that keep the channel whole, its back bonds free of anions, the anions apart and the film unpolarised. Then r²SCAN relaxed it for up to about eight steps at one k-point, with the channel's inner planes held, and lined up the two sides by the potentials at their atoms. The insulator's edges are medians over 6 cells of the glass alone, which PET-MAD quenched and r²SCAN relaxed. They are from PBE0 with 1/ε∞ of exact exchange, in one snapshot of PET-MAD's zero-point and 300 K vibrations. The channel's edges are HSE06's at r²SCAN's lattice, with the valence edge raised as spin–orbit coupling raises r²SCAN's. The code is our DFT code, but for the channel's lattice and spin–orbit shift and the glass's ε∞, which are VASP's.", "check_against_measurements": {"summary": "This method failed its check, against internal photoemission from one group on 12 channels and photoemission from seven groups on silicon. Between channels, a change in the insulator's conduction edge over the channel's valence edge was 0.68 eV off (root mean square), where 0.5 was allowed and predicting no change gives 0.70. A change of insulator was 0.69 eV off for electrons, against 0.64, and 0.87 for holes, against 0.92. Without silica, both were about twice as far off as predicting no change. Against internal photoemission, the conduction edges of insulators other than silica lay 0.5 eV too low on silicon, on average, and 0.5 eV too high on germanium. Barriers for holes were 0.7 eV too high on average, and Al₂O₃'s and HfO₂'s on silicon 0.9 to 2.3 eV too high. Nine of the alloy channels weren't compared, SiGe among them. The channel's gap, which the barrier for electrons subtracts, is unchecked, as are the density, the permittivity and the bonds.", "properties": {}}, "caveats": ["The potential feels no long-range field, and it sets where the ions near the interface end up, and so the interface's dipole. Melting eight pairs again in r²SCAN moved their mean barriers by up to 0.7 eV, and the standard errors leave that out.", "A stack has a gap if r²SCAN gives it over 0.3 eV at its one k-point. The others are averaged in, and the mean is unsound if they are the majority.", "By our own rule, a cell is partly crystallised if its cations' strongest Bragg peak is over half a perfect crystal's. Glassy ones have 0.15 to 0.4 of it, and some lie between.", "The hybrid's gaps of these glasses can miss those of real films by about 2 eV either way. Silica's is 9.9 eV against a measured 8.9 (Afanas'ev and Stesmans, 2000)."], "against_photoemission": "This very pair wasn't compared. In the check's Al₂O₃ on GaSb, the insulator's conduction edge over the channel's valence edge is within 0.1 eV of one group's measured value, and the barrier for holes is 1.14 eV above what follows from that group's gap of the insulator. This design may miss by another amount.", "this_stack": {"electron_barrier_ev": 2.673, "hole_barrier_ev": 3.991, "r2scan_gap_at_one_k_point_ev": 0.885}, "mean_of_all_stacks": {"electron_barrier_ev": 2.373, "hole_barrier_ev": 4.291, "percent_with_a_gap": 90.0}, "partly_crystallised": false, "strongest_bragg_peak_of_the_cations": 0.125, "mean_atom_of_the_channel_faces": {"bonds_to_insulator_anions": 1.938, "bonds_to_insulator_cations": 0.188, "bonds_along_the_face": 0.0, "share_with_under_four_bonds": 0.125}, "largest_force_left_ev_angstrom": 0.092, "quench_ps": 13.8, "structure_from_learned_potential": {"lattice_angstrom": [[12.272, 0.0, 0.0], [0.0, 12.272, 0.0], [0.0, 0.0, 33.907]], "sites_fractional": [["Ga", 0.9584, 0.9333, 0.4369], ["Ga", 0.2751, 0.2771, 0.4638], ["Ga", 0.0423, 0.5334, 0.4503], ["Ga", 0.2215, 0.7403, 0.4489], ["Ga", 0.539, 0.0235, 0.4571], ["Ga", 0.7196, 0.2234, 0.4504], ["Ga", 0.4662, 0.4937, 0.4511], ["Ga", 0.7632, 0.7549, 0.455], ["Sb", 0.1404, 0.3775, 0.4085], ["Sb", 0.3775, 0.1272, 0.4166], ["Sb", 0.1256, 0.8696, 0.3992], ["Sb", 0.3614, 0.6257, 0.4044], ["Sb", 0.6171, 0.3771, 0.4099], ["Sb", 0.8704, 0.1162, 0.4074], ["Sb", 0.6301, 0.8764, 0.4088], ["Sb", 0.8735, 0.6161, 0.4092], ["Ga", 0.0044, 0.2503, 0.3645], ["Ga", 0.2574, 0.0103, 0.3633], ["Ga", 0.9905, 0.7412, 0.3605], ["Ga", 0.25, 0.4969, 0.3592], ["Ga", 0.4937, 0.2474, 0.3647], ["Ga", 0.7469, 0.996, 0.3606], ["Ga", 0.5008, 0.7513, 0.3638], ["Ga", 0.7464, 0.4966, 0.363], ["Sb", 0.125, 0.125, 0.3167], ["Sb", 0.375, 0.375, 0.3167], ["Sb", 0.125, 0.625, 0.3167], ["Sb", 0.375, 0.875, 0.3167], ["Sb", 0.625, 0.125, 0.3167], ["Sb", 0.875, 0.375, 0.3167], ["Sb", 0.625, 0.625, 0.3167], ["Sb", 0.875, 0.875, 0.3167], ["Ga", 0.0, 0.0, 0.2714], ["Ga", 0.25, 0.25, 0.2714], ["Ga", 0.0, 0.5, 0.2714], ["Ga", 0.25, 0.75, 0.2714], ["Ga", 0.5, 0.0, 0.2714], ["Ga", 0.75, 0.25, 0.2714], ["Ga", 0.5, 0.5, 0.2714], ["Ga", 0.75, 0.75, 0.2714], ["Sb", 0.125, 0.375, 0.2262], ["Sb", 0.375, 0.125, 0.2262], ["Sb", 0.125, 0.875, 0.2262], ["Sb", 0.375, 0.625, 0.2262], ["Sb", 0.625, 0.375, 0.2262], ["Sb", 0.875, 0.125, 0.2262], ["Sb", 0.625, 0.875, 0.2262], ["Sb", 0.875, 0.625, 0.2262], ["Ga", 0.0, 0.25, 0.181], ["Ga", 0.25, 0.0, 0.181], ["Ga", 0.0, 0.75, 0.181], ["Ga", 0.25, 0.5, 0.181], ["Ga", 0.5, 0.25, 0.181], ["Ga", 0.75, 0.0, 0.181], ["Ga", 0.5, 0.75, 0.181], ["Ga", 0.75, 0.5, 0.181], ["Sb", 0.125, 0.125, 0.1357], ["Sb", 0.375, 0.375, 0.1357], ["Sb", 0.125, 0.625, 0.1357], ["Sb", 0.375, 0.875, 0.1357], ["Sb", 0.625, 0.125, 0.1357], ["Sb", 0.875, 0.375, 0.1357], ["Sb", 0.625, 0.625, 0.1357], ["Sb", 0.875, 0.875, 0.1357], ["Ga", 0.0033, 0.0008, 0.0888], ["Ga", 0.2395, 0.259, 0.091], ["Ga", 0.9987, 0.5066, 0.0877], ["Ga", 0.2406, 0.7579, 0.0885], ["Ga", 0.4995, 0.9965, 0.0902], ["Ga", 0.7558, 0.2471, 0.0894], ["Ga", 0.5045, 0.4963, 0.0914], ["Ga", 0.7555, 0.7476, 0.0892], ["Sb", 0.1286, 0.3848, 0.0405], ["Sb", 0.3626, 0.128, 0.0485], ["Sb", 0.1427, 0.9044, 0.0415], ["Sb", 0.3789, 0.625, 0.0485], ["Sb", 0.6385, 0.3807, 0.046], ["Sb", 0.8872, 0.1353, 0.0409], ["Sb", 0.6347, 0.8844, 0.0451], ["Sb", 0.8895, 0.6413, 0.0405], ["Ga", 0.0166, 0.2568, 0.9907], ["Ga", 0.2416, 0.1152, 0.983], ["Ga", 0.9923, 0.8167, 0.9978], ["Ga", 0.2923, 0.4788, 0.9997], ["Ga", 0.493, 0.2585, 0.0118], ["Ga", 0.7843, 0.9835, 0.9997], ["Ga", 0.533, 0.727, 0.0094], ["Ga", 0.7447, 0.5243, 0.0006], ["O", 0.2871, 0.3106, 0.6457], ["Ba", 0.7456, 0.8476, 0.6917], ["Al", 0.4811, 0.2285, 0.7709], ["O", 0.2318, 0.1897, 0.8614], ["Al", 0.7005, 0.5719, 0.7099], ["O", 0.4808, 0.2311, 0.6086], ["O", 0.4552, 0.5769, 0.5015], ["O", 0.2619, 0.9186, 0.6952], ["O", 0.0185, 0.3261, 0.6157], ["O", 0.902, 0.8313, 0.4734], ["O", 0.0294, 0.3062, 0.7529], ["Al", 0.3677, 0.4727, 0.522], ["O", 0.65, 0.2248, 0.8351], ["O", 0.068, 0.8236, 0.8041], ["Al", 0.3091, 0.173, 0.8169], ["O", 0.0921, 0.8375, 0.5253], ["Al", 0.1784, 0.5329, 0.5755], ["Al", 0.9021, 0.3247, 0.7736], ["O", 0.5556, 0.1178, 0.9], ["O", 0.8344, 0.1964, 0.5926], ["O", 0.0946, 0.6684, 0.4705], ["Al", 0.4301, 0.417, 0.9412], ["O", 0.7048, 0.9582, 0.5545], ["Al", 0.6962, 0.6634, 0.6172], ["Al", 0.0447, 0.9792, 0.6057], ["Al", 0.7297, 0.4688, 0.5673], ["O", 0.1458, 0.9713, 0.886], ["O", 0.6445, 0.1156, 0.4747], ["Al", 0.7667, 0.3374, 0.6927], ["O", 0.09, 0.082, 0.5716], ["Al", 0.1574, 0.3734, 0.6319], ["O", 0.4486, 0.4869, 0.7438], ["Al", 0.5262, 0.6083, 0.7613], ["Al", 0.18, 0.8102, 0.5632], ["O", 0.7997, 0.3391, 0.8818], ["Al", 0.9365, 0.5802, 0.5758], ["O", 0.1973, 0.599, 0.8875], ["O", 0.4436, 0.2682, 0.7202], ["O", 0.6653, 0.4345, 0.7071], ["O", 0.2505, 0.7214, 0.8309], ["Al", 0.3122, 0.2725, 0.696], ["Al", 0.0498, 0.4508, 0.9247], ["Al", 0.5722, 0.6197, 0.9403], ["Al", 0.7474, 0.6657, 0.8081], ["Al", 0.9281, 0.5207, 0.8395], ["Al", 0.3437, 0.2974, 0.5961], ["O", 0.4775, 0.967, 0.583], ["O", 0.0298, 0.9622, 0.6585], ["O", 0.3482, 0.2868, 0.788], ["O", 0.4008, 0.3598, 0.9873], ["Al", 0.7054, 0.9026, 0.8053], ["O", 0.7885, 0.4915, 0.9506], ["Ba", 0.273, 0.8696, 0.7733], ["O", 0.6012, 0.9944, 0.8202], ["O", 0.1143, 0.1663, 0.9661], ["Al", 0.1465, 0.0665, 0.8486], ["Al", 0.599, 0.784, 0.8745], ["Al", 0.9429, 0.5793, 0.7638], ["O", 0.4886, 0.9543, 0.5032], ["O", 0.1898, 0.522, 0.6305], ["O", 0.5799, 0.3381, 0.7719], ["O", 0.7547, 0.0185, 0.6397], ["Al", 0.3503, 0.0332, 0.6992], ["O", 0.0466, 0.4861, 0.5644], ["O", 0.8659, 0.8758, 0.9771], ["O", 0.0571, 0.7471, 0.8816], ["Al", 0.6529, 0.1576, 0.9426], ["Ba", 0.8545, 0.6725, 0.9177], ["O", 0.0478, 0.5375, 0.7316], ["Al", 0.5657, 0.1132, 0.847], ["Al", 0.0201, 0.8388, 0.6858], ["O", 0.2729, 0.7608, 0.9229], ["Al", 0.1206, 0.3737, 0.5328], ["O", 0.9681, 0.4872, 0.8858], ["Al", 0.4468, 0.0909, 0.9356], ["Ba", 0.4088, 0.601, 0.6695], ["O", 0.3715, 0.359, 0.8978], ["O", 0.8373, 0.5758, 0.7259], ["O", 0.1725, 0.3806, 0.9094], ["O", 0.4976, 0.4026, 0.6645], ["O", 0.4488, 0.7896, 0.881], ["O", 0.3594, 0.7892, 0.6298], ["Ba", 0.6218, 0.4609, 0.8563], ["Al", 0.9616, 0.3295, 0.6623], ["Al", 0.1047, 0.4088, 0.7281], ["O", 0.687, 0.2518, 0.659], ["Al", 0.775, 0.9256, 0.5994], ["O", 0.0626, 0.8034, 0.949], ["Al", 0.1007, 0.7108, 0.8336], ["Al", 0.5741, 0.3124, 0.635], ["Al", 0.9452, 0.8384, 0.7797], ["O", 0.6347, 0.6615, 0.8975], ["Al", 0.1101, 0.6463, 0.6345], ["O", 0.3802, 0.3869, 0.4797], ["O", 0.9148, 0.9409, 0.5873], ["O", 0.8651, 0.43, 0.6706], ["O", 0.6692, 0.7775, 0.8268], ["O", 0.2635, 0.0362, 0.5109], ["O", 0.4344, 0.0019, 0.7418], ["Al", 0.9266, 0.2947, 0.5794], ["O", 0.2498, 0.3842, 0.7242], ["O", 0.4138, 0.9589, 0.9445], ["O", 0.0013, 0.2748, 0.5361], ["O", 0.4067, 0.0518, 0.6536], ["O", 0.3171, 0.834, 0.5496], ["O", 0.2611, 0.1451, 0.7087], ["O", 0.5571, 0.6122, 0.6142], ["O", 0.7345, 0.0405, 0.9507], ["Al", 0.3186, 0.6982, 0.8783], ["O", 0.3232, 0.5158, 0.9467], ["O", 0.8059, 0.5942, 0.8471], ["O", 0.8334, 0.2345, 0.8062], ["O", 0.8865, 0.2138, 0.6741], ["Al", 0.2596, 0.2638, 0.9044], ["O", 0.4211, 0.68, 0.7829], ["O", 0.9238, 0.7379, 0.6814], ["O", 0.4141, 0.4301, 0.5707], ["Al", 0.4201, 0.8293, 0.5858], ["O", 0.5816, 0.6513, 0.7162], ["O", 0.3207, 0.8298, 0.4687], ["Al", 0.8223, 0.3612, 0.9325], ["O", 0.023, 0.6042, 0.813], ["O", 0.483, 0.7307, 0.9568], ["O", 0.3153, 0.1594, 0.5789], ["O", 0.3212, 0.1643, 0.9368], ["O", 0.8622, 0.7169, 0.7799], ["O", 0.9848, 0.8918, 0.7336], ["O", 0.8465, 0.4018, 0.5524], ["Ba", 0.8803, 0.0654, 0.5286], ["O", 0.5302, 0.776, 0.5534], ["O", 0.8957, 0.4571, 0.7933], ["Al", 0.5358, 0.4957, 0.586], ["O", 0.7987, 0.0855, 0.8715], ["O", 0.3819, 0.5699, 0.8624], ["O", 0.9764, 0.598, 0.6284], ["O", 0.6177, 0.5359, 0.5441], ["Al", 0.8885, 0.5967, 0.6742], ["Al", 0.6947, 0.246, 0.7794], ["Al", 0.5608, 0.0083, 0.7648], ["Al", 0.1346, 0.684, 0.9249], ["Al", 0.5725, 0.9212, 0.545], ["O", 0.2628, 0.5013, 0.7954], ["Al", 0.3397, 0.9202, 0.5066], ["O", 0.2307, 0.5016, 0.5279], ["O", 0.0146, 0.089, 0.8327], ["O", 0.5474, 0.4828, 0.9311], ["O", 0.7906, 0.2923, 0.7413], ["Al", 0.0517, 0.8802, 0.9033], ["O", 0.2034, 0.2582, 0.512], ["O", 0.9335, 0.6635, 0.5349], ["Al", 0.7817, 0.9724, 0.9081], ["O", 0.4498, 0.1428, 0.8183], ["O", 0.6833, 0.8821, 0.8952], ["O", 0.7321, 0.2662, 0.9517], ["O", 0.7443, 0.6229, 0.6636], ["O", 0.6621, 0.911, 0.7561], ["O", 0.0913, 0.3563, 0.6797], ["Al", 0.2788, 0.4851, 0.8956], ["O", 0.8166, 0.2797, 0.4847], ["Al", 0.4014, 0.8264, 0.9304], ["O", 0.022, 0.4324, 0.4902], ["Al", 0.7898, 0.1554, 0.6397], ["Al", 0.2074, 0.1255, 0.5445], ["O", 0.1408, 0.7535, 0.6672], ["O", 0.0709, 0.5747, 0.9503], ["O", 0.2303, 0.0583, 0.8051], ["O", 0.666, 0.7094, 0.4903], ["O", 0.2084, 0.3614, 0.5809], ["Al", 0.9114, 0.3567, 0.5069], ["O", 0.6391, 0.6302, 0.9871], ["O", 0.5322, 0.1597, 0.9714], ["O", 0.8499, 0.928, 0.8087], ["O", 0.6043, 0.1427, 0.7605], ["Al", 0.3324, 0.6086, 0.8133], ["Al", 0.7852, 0.2231, 0.8545], ["O", 0.791, 0.5816, 0.5888], ["Al", 0.5322, 0.3864, 0.718], ["O", 0.1669, 0.8934, 0.6058], ["O", 0.9643, 0.3462, 0.9496], ["Al", 0.9078, 0.0119, 0.8467], ["Al", 0.2407, 0.854, 0.6499], ["O", 0.9167, 0.9299, 0.8921], ["O", 0.6455, 0.5822, 0.7878], ["O", 0.6367, 0.3974, 0.5981], ["Al", 0.3305, 0.4152, 0.7651], ["O", 0.1609, 0.6774, 0.5849], ["Al", 0.0025, 0.7481, 0.5041], ["Al", 0.4255, 0.0918, 0.6062], ["O", 0.7178, 0.8021, 0.6156], ["Ba", 0.0577, 0.1008, 0.7218], ["Al", 0.5681, 0.6602, 0.5211]]}, "structure_after_r2scan": {"lattice_angstrom": [[12.272, 0.0, 0.0], [0.0, 12.272, 0.0], [0.0, 0.0, 33.907]], "sites_fractional": [["Ga", 0.9546, 0.9311, 0.4376], ["Ga", 0.2706, 0.2729, 0.4646], ["Ga", 0.0383, 0.5285, 0.4508], ["Ga", 0.2167, 0.7375, 0.4496], ["Ga", 0.5344, 0.0201, 0.4578], ["Ga", 0.7178, 0.2166, 0.4502], ["Ga", 0.4619, 0.489, 0.4519], ["Ga", 0.759, 0.751, 0.4554], ["Sb", 0.1401, 0.3764, 0.4091], ["Sb", 0.3752, 0.1255, 0.4172], ["Sb", 0.1219, 0.8677, 0.3996], ["Sb", 0.3595, 0.6244, 0.4059], ["Sb", 0.6148, 0.3743, 0.4114], ["Sb", 0.8677, 0.1129, 0.4065], ["Sb", 0.6288, 0.8748, 0.4096], ["Sb", 0.8704, 0.6127, 0.4098], ["Ga", 0.0036, 0.2496, 0.3648], ["Ga", 0.2552, 0.0086, 0.3637], ["Ga", 0.9874, 0.7385, 0.3607], ["Ga", 0.25, 0.4963, 0.3594], ["Ga", 0.4919, 0.2465, 0.365], ["Ga", 0.7442, 0.9926, 0.3601], ["Ga", 0.4994, 0.7496, 0.3642], ["Ga", 0.7437, 0.4939, 0.3632], ["Sb", 0.125, 0.125, 0.3167], ["Sb", 0.375, 0.375, 0.3167], ["Sb", 0.125, 0.625, 0.3167], ["Sb", 0.375, 0.875, 0.3167], ["Sb", 0.625, 0.125, 0.3167], ["Sb", 0.875, 0.375, 0.3167], ["Sb", 0.625, 0.625, 0.3167], ["Sb", 0.875, 0.875, 0.3167], ["Ga", 0.0, 0.0, 0.2714], ["Ga", 0.25, 0.25, 0.2714], ["Ga", 0.0, 0.5, 0.2714], ["Ga", 0.25, 0.75, 0.2714], ["Ga", 0.5, 0.0, 0.2714], ["Ga", 0.75, 0.25, 0.2714], ["Ga", 0.5, 0.5, 0.2714], ["Ga", 0.75, 0.75, 0.2714], ["Sb", 0.125, 0.375, 0.2262], ["Sb", 0.375, 0.125, 0.2262], ["Sb", 0.125, 0.875, 0.2262], ["Sb", 0.375, 0.625, 0.2262], ["Sb", 0.625, 0.375, 0.2262], ["Sb", 0.875, 0.125, 0.2262], ["Sb", 0.625, 0.875, 0.2262], ["Sb", 0.875, 0.625, 0.2262], ["Ga", 0.0, 0.25, 0.181], ["Ga", 0.25, 0.0, 0.181], ["Ga", 0.0, 0.75, 0.181], ["Ga", 0.25, 0.5, 0.181], ["Ga", 0.5, 0.25, 0.181], ["Ga", 0.75, 0.0, 0.181], ["Ga", 0.5, 0.75, 0.181], ["Ga", 0.75, 0.5, 0.181], ["Sb", 0.125, 0.125, 0.1357], ["Sb", 0.375, 0.375, 0.1357], ["Sb", 0.125, 0.625, 0.1357], ["Sb", 0.375, 0.875, 0.1357], ["Sb", 0.625, 0.125, 0.1357], ["Sb", 0.875, 0.375, 0.1357], ["Sb", 0.625, 0.625, 0.1357], ["Sb", 0.875, 0.875, 0.1357], ["Ga", 0.0047, 0.0027, 0.0879], ["Ga", 0.239, 0.2585, 0.0914], ["Ga", 0.9981, 0.5062, 0.0884], ["Ga", 0.2428, 0.7589, 0.0881], ["Ga", 0.5, 0.995, 0.0907], ["Ga", 0.7589, 0.2456, 0.0889], ["Ga", 0.5052, 0.4953, 0.092], ["Ga", 0.754, 0.7487, 0.0895], ["Sb", 0.128, 0.3843, 0.0413], ["Sb", 0.36, 0.1236, 0.0501], ["Sb", 0.1405, 0.9034, 0.0388], ["Sb", 0.379, 0.6235, 0.049], ["Sb", 0.6369, 0.3771, 0.0465], ["Sb", 0.8907, 0.1335, 0.0386], ["Sb", 0.6318, 0.8823, 0.0446], ["Sb", 0.886, 0.6381, 0.0412], ["Ga", 0.0233, 0.2593, 0.9889], ["Ga", 0.2428, 0.1039, 0.9836], ["Ga", 0.9857, 0.8063, 0.9992], ["Ga", 0.2933, 0.4754, 0.0019], ["Ga", 0.4914, 0.2525, 0.0143], ["Ga", 0.7832, 0.9788, 0.0004], ["Ga", 0.5318, 0.7233, 0.0091], ["Ga", 0.7408, 0.5204, 0.0014], ["O", 0.279, 0.3051, 0.6472], ["Ba", 0.7355, 0.8429, 0.6924], ["Al", 0.4706, 0.2258, 0.7745], ["O", 0.2168, 0.1877, 0.8676], ["Al", 0.692, 0.5655, 0.7102], ["O", 0.4728, 0.2272, 0.6097], ["O", 0.4483, 0.5732, 0.5023], ["O", 0.2547, 0.9125, 0.6966], ["O", 0.0112, 0.321, 0.6168], ["O", 0.8981, 0.8277, 0.4734], ["O", 0.02, 0.302, 0.7538], ["Al", 0.3602, 0.469, 0.5225], ["O", 0.6429, 0.2191, 0.8363], ["O", 0.0574, 0.8243, 0.8058], ["Al", 0.3, 0.1761, 0.8238], ["O", 0.0888, 0.8316, 0.5256], ["Al", 0.172, 0.5257, 0.5766], ["Al", 0.8932, 0.3208, 0.7746], ["O", 0.5569, 0.1124, 0.9025], ["O", 0.8295, 0.1908, 0.5938], ["O", 0.0892, 0.6642, 0.4705], ["Al", 0.4234, 0.4064, 0.9431], ["O", 0.6986, 0.9546, 0.5555], ["Al", 0.6899, 0.6577, 0.6176], ["Al", 0.0386, 0.9735, 0.6065], ["Al", 0.7227, 0.4628, 0.5679], ["O", 0.1324, 0.9701, 0.8895], ["O", 0.6409, 0.1111, 0.475], ["Al", 0.7589, 0.331, 0.6937], ["O", 0.084, 0.0766, 0.5725], ["Al", 0.1497, 0.3682, 0.6334], ["O", 0.4395, 0.4824, 0.7452], ["Al", 0.5172, 0.6039, 0.7627], ["Al", 0.1749, 0.8044, 0.564], ["O", 0.7882, 0.3277, 0.8854], ["Al", 0.9302, 0.5779, 0.5763], ["O", 0.192, 0.592, 0.8911], ["O", 0.4329, 0.2641, 0.7235], ["O", 0.6568, 0.4277, 0.7084], ["O", 0.2403, 0.715, 0.8329], ["Al", 0.3038, 0.2668, 0.6976], ["Al", 0.0391, 0.4513, 0.9256], ["Al", 0.5657, 0.6088, 0.9409], ["Al", 0.7383, 0.6616, 0.8087], ["Al", 0.9213, 0.5193, 0.8396], ["Al", 0.3356, 0.2928, 0.5976], ["O", 0.4709, 0.9634, 0.5839], ["O", 0.0236, 0.9568, 0.6593], ["O", 0.3388, 0.2864, 0.7922], ["O", 0.3973, 0.3538, 0.9903], ["Al", 0.695, 0.8986, 0.8063], ["O", 0.7831, 0.4876, 0.9514], ["Ba", 0.2674, 0.8729, 0.7773], ["O", 0.5902, 0.99, 0.8214], ["O", 0.1398, 0.1954, 0.9605], ["Al", 0.136, 0.0665, 0.8523], ["Al", 0.59, 0.7748, 0.8755], ["Al", 0.9345, 0.5753, 0.7638], ["O", 0.4835, 0.9512, 0.5038], ["O", 0.1809, 0.5165, 0.6319], ["O", 0.5707, 0.335, 0.7744], ["O", 0.7487, 0.0127, 0.6403], ["Al", 0.3422, 0.0277, 0.7002], ["O", 0.0387, 0.4823, 0.5652], ["O", 0.8603, 0.8672, 0.9789], ["O", 0.0509, 0.7422, 0.8827], ["Al", 0.6527, 0.1536, 0.9456], ["Ba", 0.8447, 0.6692, 0.9182], ["O", 0.039, 0.5331, 0.7313], ["Al", 0.559, 0.1086, 0.8493], ["Al", 0.0125, 0.8339, 0.6868], ["O", 0.266, 0.7559, 0.9245], ["Al", 0.114, 0.3701, 0.533], ["O", 0.9594, 0.484, 0.8858], ["Al", 0.4504, 0.0794, 0.9384], ["Ba", 0.4001, 0.595, 0.6706], ["O", 0.3553, 0.3459, 0.903], ["O", 0.828, 0.5713, 0.7266], ["O", 0.16, 0.3796, 0.9125], ["O", 0.4894, 0.3958, 0.6664], ["O", 0.4406, 0.7796, 0.8818], ["O", 0.3524, 0.7845, 0.6307], ["Ba", 0.6127, 0.4536, 0.8567], ["Al", 0.9537, 0.3243, 0.6634], ["Al", 0.0963, 0.4039, 0.7292], ["O", 0.6795, 0.2461, 0.6596], ["Al", 0.7694, 0.9201, 0.6], ["O", 0.0553, 0.799, 0.9503], ["Al", 0.0911, 0.7101, 0.834], ["Al", 0.5666, 0.3082, 0.6361], ["Al", 0.9353, 0.8352, 0.7803], ["O", 0.6254, 0.6509, 0.8975], ["Al", 0.1027, 0.6412, 0.6353], ["O", 0.375, 0.3834, 0.4802], ["O", 0.9092, 0.9345, 0.5879], ["O", 0.8572, 0.4246, 0.6717], ["O", 0.6601, 0.7731, 0.8278], ["O", 0.2587, 0.0329, 0.5119], ["O", 0.4249, 0.9991, 0.7434], ["Al", 0.9202, 0.2901, 0.5801], ["O", 0.2408, 0.377, 0.7257], ["O", 0.419, 0.9467, 0.9471], ["O", 0.996, 0.2709, 0.5371], ["O", 0.3994, 0.0463, 0.6546], ["O", 0.3116, 0.8304, 0.5504], ["O", 0.2522, 0.1391, 0.7092], ["O", 0.5502, 0.6074, 0.6152], ["O", 0.7332, 0.0351, 0.9515], ["Al", 0.3092, 0.6876, 0.8803], ["O", 0.3205, 0.5098, 0.949], ["O", 0.7988, 0.5911, 0.8474], ["O", 0.8251, 0.2329, 0.8078], ["O", 0.878, 0.209, 0.6755], ["Al", 0.2359, 0.2515, 0.9146], ["O", 0.4122, 0.6755, 0.7845], ["O", 0.9157, 0.7332, 0.6826], ["O", 0.4061, 0.4276, 0.5716], ["Al", 0.4141, 0.8255, 0.5868], ["O", 0.5735, 0.6444, 0.7173], ["O", 0.3164, 0.8264, 0.4694], ["Al", 0.8146, 0.3551, 0.9352], ["O", 0.0148, 0.6035, 0.8129], ["O", 0.4765, 0.7191, 0.9574], ["O", 0.3075, 0.1553, 0.5802], ["O", 0.325, 0.1481, 0.939], ["O", 0.852, 0.7141, 0.7801], ["O", 0.9761, 0.888, 0.7343], ["O", 0.8373, 0.3934, 0.5523], ["Ba", 0.8755, 0.0609, 0.5292], ["O", 0.5237, 0.7726, 0.5539], ["O", 0.8887, 0.4539, 0.7938], ["Al", 0.5289, 0.4923, 0.5863], ["O", 0.789, 0.0771, 0.8718], ["O", 0.3714, 0.5595, 0.8628], ["O", 0.9682, 0.5951, 0.629], ["O", 0.6119, 0.5326, 0.5447], ["Al", 0.8809, 0.5922, 0.6751], ["Al", 0.6855, 0.2426, 0.7812], ["Al", 0.5516, 0.0052, 0.7661], ["Al", 0.1266, 0.6801, 0.9265], ["Al", 0.5663, 0.9179, 0.5458], ["O", 0.2493, 0.5007, 0.794], ["Al", 0.3347, 0.9166, 0.5074], ["O", 0.2225, 0.4953, 0.5284], ["O", 0.0046, 0.0853, 0.8351], ["O", 0.5417, 0.4713, 0.9326], ["O", 0.7812, 0.2867, 0.7425], ["Al", 0.0412, 0.8743, 0.9049], ["O", 0.1976, 0.2541, 0.5126], ["O", 0.9273, 0.66, 0.5351], ["Al", 0.7706, 0.965, 0.9083], ["O", 0.4409, 0.1433, 0.8228], ["O", 0.6728, 0.8723, 0.8974], ["O", 0.7311, 0.2608, 0.9581], ["O", 0.7368, 0.6168, 0.664], ["O", 0.6527, 0.9082, 0.7571], ["O", 0.0834, 0.3501, 0.681], ["Al", 0.2697, 0.4743, 0.8987], ["O", 0.8158, 0.2703, 0.4846], ["Al", 0.3965, 0.817, 0.9314], ["O", 0.0171, 0.4266, 0.4904], ["Al", 0.783, 0.1497, 0.6406], ["Al", 0.201, 0.1209, 0.5455], ["O", 0.1329, 0.7487, 0.6679], ["O", 0.0575, 0.574, 0.9518], ["O", 0.2246, 0.0597, 0.8102], ["O", 0.6582, 0.7057, 0.4897], ["O", 0.201, 0.3583, 0.5823], ["Al", 0.9063, 0.3509, 0.5072], ["O", 0.6363, 0.6256, 0.987], ["O", 0.5323, 0.152, 0.9743], ["O", 0.8398, 0.9242, 0.8092], ["O", 0.5937, 0.1398, 0.7626], ["Al", 0.3217, 0.6032, 0.8141], ["Al", 0.7777, 0.2161, 0.8558], ["O", 0.7847, 0.5754, 0.5892], ["Al", 0.5235, 0.3808, 0.7202], ["O", 0.1606, 0.8876, 0.6065], ["O", 0.9575, 0.3449, 0.9505], ["Al", 0.8998, 0.0041, 0.8477], ["Al", 0.2336, 0.8486, 0.651], ["O", 0.9052, 0.9201, 0.8927], ["O", 0.6353, 0.5777, 0.7898], ["O", 0.6284, 0.3932, 0.5989], ["Al", 0.3208, 0.411, 0.7665], ["O", 0.1563, 0.6713, 0.5859], ["Al", 0.9981, 0.7435, 0.5043], ["Al", 0.4179, 0.0878, 0.6074], ["O", 0.7128, 0.7961, 0.616], ["Ba", 0.0488, 0.0963, 0.7219], ["Al", 0.5619, 0.657, 0.5215]]}, "definitions": "The barrier for holes is the channel's valence edge less the insulator's, and that for electrons is the insulator's conduction edge less the channel's. By our own rule, the glass's valence edge passes over one filled level for every 20 anions, which in oxides usually puts it 0.2 to 0.7 eV under the highest, and with nitrogen can put it further. Its conduction edge passes over up to as many empty levels that are spread over fewer than ten atoms.", "run_times": ["r²SCAN and HSE06 on the channel's crystal in our DFT code (8 atoms): 64 s on 16 vCPUs (AMD EPYC).", "melt, quench and vibrations of the glass with PET-MAD, 6 runs (120 atoms): 1,122 to 2,583 s each on 4 vCPUs (AMD EPYC, Intel Xeon).", "r²SCAN relaxation of the glass in our DFT code, 6 runs (120 atoms): 113 to 193 s each on 16 vCPUs (AMD EPYC, Intel Xeon).", "levels of the glass in our DFT code, once with HSE06 and twice with dielectric-dependent PBE0, 6 runs (120 atoms): 149 to 321 s each on 16 vCPUs (AMD EPYC, Intel Xeon).", "melt and quench of the insulator on the channel with PET-MAD, 10 runs (279 atoms): 726 to 1,341 s each on 16 vCPUs (AMD EPYC, Intel Xeon).", "r²SCAN relaxation of the stack in our DFT code, 10 runs (279 atoms): 305 to 734 s each on 16 vCPUs (AMD EPYC, Intel Xeon)."]}